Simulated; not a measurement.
{"formula": "MoFeSi", "space_group": "Pnma", "property": "plasma frequency and Fermi velocity", "method": {"name": "r²SCAN", "program": "The DFT code and BoltzTraP2 26.3.1", "known_error": "In our tests on 28 metals, its plasma frequencies missed the measured ones by 13% in the median and were mostly too high, most of all in the magnets Fe and FeSn, at 1.7 and 2.6 times the measured."}, "notes": ["BoltzTraP2 interpolated the bands from 812 irreducible k-points. The sums over the Fermi surface are at 300 K, without spin–orbit coupling. The plasma frequency is Drude's, unscreened. All electrons are taken to have one mean free path λ, which isn't calculated. Correlations that make electrons heavier are left out.", "These are the figures of the magnetic order that is given, and can change much with that order.", "The remaining notes are on the crystal's structure and ground state.", "r²SCAN puts the magnetic metals Cr, Fe and Co too low in energy beside many of their compounds, so one that has been made can seem unstable, most of all where that element is among its competing phases.", "r²SCAN can give a metal moments that are too large, or that the real one lacks, and can choose the wrong order."], "caution": "The crystal's structure or ground state is in some doubt; see the notes after the results.", "values": {"plasma_frequency_eV": 2.02, "rms_fermi_velocity_1e5_m_per_s": 1.98, "resistivity_times_mean_free_path_1e-16_ohm_m2": 25.4, "lowest_plasma_frequency_eV": 1.28, "highest_plasma_frequency_eV": 2.65, "resistivity_times_mean_free_path_along_best_axis_1e-16_ohm_m2": 15.1, "resistivity_times_mean_free_path_along_worst_axis_1e-16_ohm_m2": 61.2}, "structure": {"cell": {"a": 6.227, "b": 3.366, "c": 7.47}, "sites": [["Mo", "4c", 0.0377, 0.25, 0.1671], ["Fe", "4c", 0.1352, 0.25, 0.5597], ["Si", "4c", 0.2593, 0.25, 0.8646]], "relaxed_in": "r²SCAN", "starting_structure": "a calculated one from the Open Quantum Materials Database"}, "ground_state": {"method": "r²SCAN", "program": "dft", "energy_above_hull_meV_per_atom": 31, "magnetic_order": "antiferromagnetic"}, "notes_on_the_results": {"notes": ["The plasma frequency is 2.65 eV along b, 1.89 along c and 1.28 along a, with a root mean square of 2.02. On their own k-mesh, these sums have 0.52 states per eV and atom at the Fermi level.", "The resistivity times λ is 15.1 × 10⁻¹⁶ Ω m² along b, 28.0 along c and 61.2 along a, with a harmonic mean of 25.4.", "The remaining notes are on the crystal's structure and ground state.", "The crystal lies 31 meV per atom above another structure of this formula, one from our own calculations in space group Cmcm.", "In its magnetic order, a distortion shifts atoms by up to 0.02 Å, which is averaged out in the structure that is given."]}, "run_times": {"this_property": ["r²SCAN single point with band energies, 9 runs (24 atoms, 270 k-points, spin-polarised): from 44 s (bands at 54 k-points) to 3.9 min (bands at 320 k-points) on 16 vCPUs (AMD EPYC), summing to 22 min.", "BoltzTraP2, band interpolation and Boltzmann transport, 4 runs (24 atoms, 28 bands): from 5 s (132 irreducible k-points) to 10 s (812 irreducible k-points) on 4 vCPUs (AMD EPYC), summing to 27 s.", "Together these used 5.8 vCPU-hours."]}}